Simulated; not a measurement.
{"series": "A molecule breaks one of a surface atom's bonds (the etchant: HF; the proton's relay: none; the surface: Ge(110), with one H on each top Ge atom; the site: 1; the atom's end groups: H; the atom's bonds to the solid: 3; the kind of bond: one to the solid)", "what_changes": "the bond", "about": "These values are gathered from the members' own records, and the series may have further members that aren't given here. A pair of members is compared in the methods that have both. The methods disagree on it if two put it in opposite orders, each by more than any stated margin, and it's otherwise too close to tell if one is within that margin. Signs are counted likewise. A percentage is null where the mean size is within the margin. Agreement between methods doesn't show that they're right.", "quantities": [{"quantity": "the barrier from the lowest earlier minimum on the surface to the saddle, in eV", "methods_and_checks": ["Plane-wave PAW DFT on slabs in VASP 6.6.1, with no zero-point terms. A learned potential proposed the structures, r²SCAN+rVV10 converged them, and any other method is a single point on those. Where 17 saddles from the same search were set against experiments, mostly for small molecules on silicon and metals, r²SCAN+rVV10's energy from the gas was off by 0.38 eV on average (70% of their mean size), and too low in 16. Against seven measured activation energies of eliminations from silanes, halodisilanes and germanes in the gas, r²SCAN+rVV10 with zero-point terms was off by 0.18 eV on average (8%), and missed our mark on the changes between like reactions (0.28 eV off, or about 100% of their mean size). On those molecules ωB97M-V (7%) and CCSD(T) (5%) met our marks. The highest step of one atom's removal didn't predict the measured activation energies of eight whole etches of Si and SiO₂, and missed our mark. Three of those, all by halogens or their atoms, had a stage for which no path to a stable product was found, and the other five were off by 0.8 eV on average (about 80%). These checks, and any counts of repeated searches, are from calculations in our DFT code, another code. The quickest 26 of 28 steps that were searched afresh in both codes had the same sort of outcome, though in one a search found only a part of the path. Their r²SCAN+rVV10 barriers and other energies differed by a mean 0.018 eV (under 2%), and by at most 0.05 eV but for two reaction energies (0.13 and 0.28 eV), whose searches probably found different products. The other 2 weren't compared. RPBE has no dispersion term, so can put a state that dispersion binds, as it does a large adsorbed molecule, far too high. The methods' agreement is therefore also counted without it. A value “on a cluster” is a hybrid's on the slab, corrected to the named method on a cluster that is cut from it, and so isn't independent of that hybrid's."], "agreement": {"margin": 0.03, "all methods but RPBE and ωB97M-V on a cluster": {"on_each_pair's_order": {"agree": 1, "disagree": 0}}, "all methods": {"on_each_pair's_order": {"agree": 1, "disagree": 0}}, "HSE06-D3(BJ) against r²SCAN+rVV10": {"on_each_pair's_order": {"agree": 1, "disagree": 0}, "mean_difference": 0.15, "mean_absolute_difference_as_percent_of_the_mean_size": 8.2}, "rev-vdW-DF2 against r²SCAN+rVV10": {"on_each_pair's_order": {"agree": 1, "disagree": 0}, "mean_difference": -0.125, "mean_absolute_difference_as_percent_of_the_mean_size": 6.9}, "RPBE against r²SCAN+rVV10": {"on_each_pair's_order": {"agree": 1, "disagree": 0}, "mean_difference": 0.085, "mean_absolute_difference_as_percent_of_the_mean_size": 4.7}, "ωB97M-V on a cluster against r²SCAN+rVV10": {"on_each_pair's_order": {"agree": 1, "disagree": 0}, "mean_difference": 0.205, "mean_absolute_difference_as_percent_of_the_mean_size": 11.3}}}, {"quantity": "the largest rise on the whole way from the reactants to the products, any desorption included, in eV", "methods_and_checks": ["Plane-wave PAW DFT on slabs in VASP 6.6.1, with no zero-point terms. A learned potential proposed the structures, r²SCAN+rVV10 converged them, and any other method is a single point on those. Where 17 saddles from the same search were set against experiments, mostly for small molecules on silicon and metals, r²SCAN+rVV10's energy from the gas was off by 0.38 eV on average (70% of their mean size), and too low in 16. Against seven measured activation energies of eliminations from silanes, halodisilanes and germanes in the gas, r²SCAN+rVV10 with zero-point terms was off by 0.18 eV on average (8%), and missed our mark on the changes between like reactions (0.28 eV off, or about 100% of their mean size). On those molecules ωB97M-V (7%) and CCSD(T) (5%) met our marks. The highest step of one atom's removal didn't predict the measured activation energies of eight whole etches of Si and SiO₂, and missed our mark. Three of those, all by halogens or their atoms, had a stage for which no path to a stable product was found, and the other five were off by 0.8 eV on average (about 80%). These checks, and any counts of repeated searches, are from calculations in our DFT code, another code. The quickest 26 of 28 steps that were searched afresh in both codes had the same sort of outcome, though in one a search found only a part of the path. Their r²SCAN+rVV10 barriers and other energies differed by a mean 0.018 eV (under 2%), and by at most 0.05 eV but for two reaction energies (0.13 and 0.28 eV), whose searches probably found different products. The other 2 weren't compared. RPBE has no dispersion term, so can put a state that dispersion binds, as it does a large adsorbed molecule, far too high. The methods' agreement is therefore also counted without it. A value “on a cluster” is a hybrid's on the slab, corrected to the named method on a cluster that is cut from it, and so isn't independent of that hybrid's."], "agreement": {"margin": 0.03, "all methods but RPBE and ωB97M-V on a cluster": {"on_each_pair's_order": {"agree": 1, "disagree": 0}}, "all methods": {"on_each_pair's_order": {"agree": 1, "disagree": 0}}, "HSE06-D3(BJ) against r²SCAN+rVV10": {"on_each_pair's_order": {"agree": 1, "disagree": 0}, "mean_difference": 0.15, "mean_absolute_difference_as_percent_of_the_mean_size": 8.2}, "rev-vdW-DF2 against r²SCAN+rVV10": {"on_each_pair's_order": {"agree": 1, "disagree": 0}, "mean_difference": -0.125, "mean_absolute_difference_as_percent_of_the_mean_size": 6.9}, "RPBE against r²SCAN+rVV10": {"on_each_pair's_order": {"agree": 1, "disagree": 0}, "mean_difference": 0.085, "mean_absolute_difference_as_percent_of_the_mean_size": 4.7}, "ωB97M-V on a cluster against r²SCAN+rVV10": {"on_each_pair's_order": {"agree": 1, "disagree": 0}, "mean_difference": 0.205, "mean_absolute_difference_as_percent_of_the_mean_size": 11.3}}}, {"quantity": "the saddle's energy from the gas, in eV", "methods_and_checks": ["Plane-wave PAW DFT on slabs in VASP 6.6.1, with no zero-point terms. A learned potential proposed the structures, r²SCAN+rVV10 converged them, and any other method is a single point on those. Where 17 saddles from the same search were set against experiments, mostly for small molecules on silicon and metals, r²SCAN+rVV10's energy from the gas was off by 0.38 eV on average (70% of their mean size), and too low in 16. Against seven measured activation energies of eliminations from silanes, halodisilanes and germanes in the gas, r²SCAN+rVV10 with zero-point terms was off by 0.18 eV on average (8%), and missed our mark on the changes between like reactions (0.28 eV off, or about 100% of their mean size). On those molecules ωB97M-V (7%) and CCSD(T) (5%) met our marks. The highest step of one atom's removal didn't predict the measured activation energies of eight whole etches of Si and SiO₂, and missed our mark. Three of those, all by halogens or their atoms, had a stage for which no path to a stable product was found, and the other five were off by 0.8 eV on average (about 80%). These checks, and any counts of repeated searches, are from calculations in our DFT code, another code. The quickest 26 of 28 steps that were searched afresh in both codes had the same sort of outcome, though in one a search found only a part of the path. Their r²SCAN+rVV10 barriers and other energies differed by a mean 0.018 eV (under 2%), and by at most 0.05 eV but for two reaction energies (0.13 and 0.28 eV), whose searches probably found different products. The other 2 weren't compared. RPBE has no dispersion term, so can put a state that dispersion binds, as it does a large adsorbed molecule, far too high. The methods' agreement is therefore also counted without it. A value “on a cluster” is a hybrid's on the slab, corrected to the named method on a cluster that is cut from it, and so isn't independent of that hybrid's."], "agreement": {"margin": 0.03, "all methods but RPBE and ωB97M-V on a cluster": {"on_each_pair's_order": {"agree": 1, "disagree": 0}}, "all methods": {"on_each_pair's_order": {"agree": 1, "disagree": 0}}, "HSE06-D3(BJ) against r²SCAN+rVV10": {"on_each_pair's_order": {"agree": 1, "disagree": 0}, "mean_difference": 0.17, "mean_absolute_difference_as_percent_of_the_mean_size": 10.2}, "rev-vdW-DF2 against r²SCAN+rVV10": {"on_each_pair's_order": {"agree": 1, "disagree": 0}, "mean_difference": -0.11, "mean_absolute_difference_as_percent_of_the_mean_size": 6.6}, "RPBE against r²SCAN+rVV10": {"on_each_pair's_order": {"agree": 1, "disagree": 0}, "mean_difference": 0.24, "mean_absolute_difference_as_percent_of_the_mean_size": 14.4}, "ωB97M-V on a cluster against r²SCAN+rVV10": {"on_each_pair's_order": {"agree": 1, "disagree": 0}, "mean_difference": 0.245, "mean_absolute_difference_as_percent_of_the_mean_size": 14.7}}}, {"quantity": "the adsorption energy, in eV", "methods_and_checks": ["Plane-wave PAW DFT on slabs in VASP 6.6.1, with no zero-point terms. A learned potential proposed the structures, r²SCAN+rVV10 converged them, and any other method is a single point on those. Where 17 saddles from the same search were set against experiments, mostly for small molecules on silicon and metals, r²SCAN+rVV10's energy from the gas was off by 0.38 eV on average (70% of their mean size), and too low in 16. Against seven measured activation energies of eliminations from silanes, halodisilanes and germanes in the gas, r²SCAN+rVV10 with zero-point terms was off by 0.18 eV on average (8%), and missed our mark on the changes between like reactions (0.28 eV off, or about 100% of their mean size). On those molecules ωB97M-V (7%) and CCSD(T) (5%) met our marks. The highest step of one atom's removal didn't predict the measured activation energies of eight whole etches of Si and SiO₂, and missed our mark. Three of those, all by halogens or their atoms, had a stage for which no path to a stable product was found, and the other five were off by 0.8 eV on average (about 80%). These checks, and any counts of repeated searches, are from calculations in our DFT code, another code. The quickest 26 of 28 steps that were searched afresh in both codes had the same sort of outcome, though in one a search found only a part of the path. Their r²SCAN+rVV10 barriers and other energies differed by a mean 0.018 eV (under 2%), and by at most 0.05 eV but for two reaction energies (0.13 and 0.28 eV), whose searches probably found different products. The other 2 weren't compared. RPBE has no dispersion term, so can put a state that dispersion binds, as it does a large adsorbed molecule, far too high. The methods' agreement is therefore also counted without it. A value “on a cluster” is a hybrid's on the slab, corrected to the named method on a cluster that is cut from it, and so isn't independent of that hybrid's."], "agreement": {"margin": 0.03, "all methods but RPBE and ωB97M-V on a cluster": {"on_each_pair's_order": {"agree": 0, "disagree": 0, "too_close_to_tell": 1}}, "all methods": {"on_each_pair's_order": {"agree": 0, "disagree": 0, "too_close_to_tell": 1}}, "HSE06-D3(BJ) against r²SCAN+rVV10": {"on_each_pair's_order": {"agree": 0, "disagree": 0, "too_close_to_tell": 1}, "mean_difference": 0.02, "mean_absolute_difference_as_percent_of_the_mean_size": 12.5}, "rev-vdW-DF2 against r²SCAN+rVV10": {"on_each_pair's_order": {"agree": 0, "disagree": 0, "too_close_to_tell": 1}, "mean_difference": 0.02, "mean_absolute_difference_as_percent_of_the_mean_size": 12.5}, "RPBE against r²SCAN+rVV10": {"on_each_pair's_order": {"agree": 0, "disagree": 0, "too_close_to_tell": 1}, "mean_difference": 0.16, "mean_absolute_difference_as_percent_of_the_mean_size": 100.0}, "ωB97M-V on a cluster against r²SCAN+rVV10": {"on_each_pair's_order": {"agree": 0, "disagree": 0, "too_close_to_tell": 1}, "mean_difference": 0.045, "mean_absolute_difference_as_percent_of_the_mean_size": 28.1}}}, {"quantity": "the reaction energy, in eV"}]}